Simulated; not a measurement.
{"formula": "Ba2P2Se6", "space_group": "P2_1/c", "property": "spin–orbit splittings at the band edges", "method": {"name": "r²SCAN with spin–orbit coupling", "program": "dft", "known_error": "In our tests on 11 semiconductors with no atom heavier than tellurium, r²SCAN's split-off energies were typically 5% under the measured ones (in Carrier and Wei, arXiv:cond-mat/0403409), while its gaps are usually too narrow, and its spin splittings have had only one test against measurement (Sakano et al., arXiv:1205.3005)."}, "notes": ["The bands, and so the gap, were made self-consistent with spin–orbit coupling, with no atom moved.", "The crystal has an inversion, which with time reversal keeps every level twofold, so no band's spins are split.", "Coordinates of k are in the reciprocal axes of the conventional cell.", "The remaining notes are on the crystal's structure and ground state.", "The gap in r²SCAN+rVV10 is typically 20 to 30% too narrow, by our tests."], "caution": "The crystal's structure or ground state is in some doubt; see the notes after the results.", "structure": {"cell": {"a": 7.037, "b": 7.861, "c": 12.436, "beta": 123.63}, "sites": [["Ba", "4e", 0.2096, 0.0925, 0.2498], ["P", "4e", 0.1054, 0.6116, 0.0599], ["Se", "4e", 0.1449, 0.202, 0.9631], ["Se", "4e", 0.2847, 0.706, 0.9734], ["Se", "4e", 0.3255, 0.5173, 0.2571]], "relaxed_in": "r²SCAN+rVV10", "starting_structure": "a measured one from the Crystallography Open Database"}, "values": {"r²SCAN_gap_without_the_coupling_eV": 2.56, "r²SCAN_gap_with_the_coupling_eV": 2.54, "valence_top_at": "zone-boundary point k = (0.5, 0, 0)", "conduction_bottom_at": "near k = (0.14, 0.34, −0.52)", "valence_spin_splitting_meV": 0, "valence_spin_splitting_coefficient_α_eV_Å": 0, "conduction_spin_splitting_meV": 0, "conduction_spin_splitting_coefficient_α_eV_Å": 0}, "ground_state": {"method": "r²SCAN+rVV10", "program": "dft", "energy_above_hull_meV_per_atom": 0, "magnetic_order": "none"}, "notes_on_the_results": {"notes": ["Without the coupling, neither edge is a threefold level that lies clear of the other bands, so no split-off energy is given.", "The remaining notes are on the crystal's structure and ground state.", "Learned potentials relaxed some other structures of this formula and put them higher, and DFT didn't calculate them, so one may still be lower."]}, "run_times": {"this_property": ["r²SCAN single point, 2 runs (20 atoms): 41 s (24 k-points) and 62 s (72 k-points) on 4 vCPUs (Intel Xeon).", "r²SCAN single point with band energies, 3 runs (20 atoms, 24 k-points): from 28 s (bands at 15 k-points) to 2.8 min (bands at 65 k-points) on 4 vCPUs, summing to 4.3 min.", "r²SCAN+SOC single point with band energies (20 atoms, 24 k-points, with a search for the band edges): 74 min on 16 vCPUs (AMD EPYC).", "Together these used 20 vCPU-hours."]}}